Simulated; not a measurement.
{"formula": "YOF", "space_group": "Fddd", "property": "band gap", "method": {"name": "HSE06, without phonons or spin–orbit coupling, but for the values that name the coupling", "program": "dft"}, "notes": ["HSE06's band edges were sought on its k-mesh, at points where the ground state's bands lie at or near their edges, and where its own levels pointed to a narrower gap. So a place that symmetry doesn't fix is usually taken from those bands, and is only rough.", "Coordinates of k are in the reciprocal axes of the conventional cell."], "values": {"band_gap_eV": 6.65, "gap_type": "indirect", "valence_top_at": "near k = (0.5, 0, 0)", "conduction_bottom_at": "Γ", "least_direct_gap_eV": 6.77, "least_direct_gap_at": "Γ", "band_gap_with_spin_orbit_eV": 6.65}, "measured": ["Measured on YOF (R-3m): band gap 7.2 eV (powder)."], "structure": {"origin_choice": 2, "cell": {"a": 7.367, "b": 8.742, "c": 10.716}, "sites": [["Y", "16f", 0.125, 0.4248, 0.125], ["O", "16g", 0.125, 0.125, 0.4919], ["F", "16c", 0, 0, 0]], "relaxed_in": "r²SCAN", "starting_structure": "a calculated one from the Open Quantum Materials Database"}, "ground_state": {"method": "r²SCAN", "program": "dft", "energy_above_hull_meV_per_atom": 64, "band_gap_eV": 5.57, "magnetic_order": "none"}, "notes_on_the_results": {"notes": ["Spin–orbit coupling doesn't change the gap in r²SCAN on this structure, and so is taken not to change HSE06's.", "The remaining notes are on the crystal's structure and ground state.", "The crystal lies 64 meV per atom above another structure of this formula, a measured one (COD 2106385) in space group R-3m."], "on_the_method": {"known_error": "In our tests on 19 crystals other than halides to which it gave over 6 eV, HSE06 missed the measured gap, mostly an edge of absorption, by 0.65 eV on average, and was usually too narrow."}}, "run_times": {"this_property": ["HSE06 single point with band energies (12 atoms, 32 k-points, bands at 3 k-points): 12 s on 16 vCPUs (AMD EPYC).", "r²SCAN+SOC single point with band energies (12 atoms, 4×4×4 k-mesh, with a search for the band edges over many further k-points): 6 s on 16 vCPUs (AMD EPYC).", "Together these used 4.8 vCPU-minutes.", "Of these, the runs added for a study of the band edges with spin–orbit coupling (methods run: r²SCAN+SOC) used 96 vCPU-seconds.", "A calculation may also rest on runs that weren't added for it."]}}